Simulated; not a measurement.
{"formula": "YMo6S8", "space_group": "R-3", "property": "thermal expansion", "method": {"name": "the quasi-harmonic approximation to first order (Grüneisen's relation), by finite displacements in r²SCAN", "program": "The DFT code for the forces and stresses, with our own scripts for the phonons and their sums", "known_error": "In our test of r²SCAN on 24 metals, mostly elements, which left out unsettled results, the mean coefficient near 300 K was typically 10% from the measured one, and nine in ten were within 27%."}, "notes": ["Wavevectors q are in the reciprocal axes of the conventional cell."], "caution": "Some of these results are doubtful; see the notes after them.", "structure": {"cell": {"a": 9.141, "c": 11.316}, "sites": [["Y", "3a", 0, 0, 0], ["Mo", "18f", 0.0177, 0.1753, 0.4023], ["S", "6c", 0, 0, 0.2382], ["S", "18f", 0.0013, 0.622, 0.7488]], "relaxed_in": "r²SCAN", "starting_structure": "a calculated one from the Materials Project"}, "values": {"mean_linear_expansion_at_300_K_1e-6_per_K": null}, "ground_state": {"method": "r²SCAN", "program": "dft", "energy_above_hull_meV_per_atom": 0, "magnetic_order": "none"}, "notes_on_the_results": {"notes": ["The expansion isn't settled, since at the wavevectors that were sampled some modes change so steeply with strain that by 300 K the terms which this first-order theory leaves out are large. The mode most at fault lies at 23 cm⁻¹, with 99% of its kinetic energy on Y, and has a Grüneisen parameter of 71.8. Taken at face value it gives a mean linear coefficient of 35.9 × 10⁻⁶/K. The numbers that follow may be far off, and aren't counted as results. The phonons are frozen waves at one special wavevector, in a supercell of 30 atoms, with the crystal pulled and pushed by up to 0.8%. The wavevectors were chosen by the learned potentials PET-OMAD and PET-MAD, which give 16.0 and 14.0 × 10⁻⁶/K for the mean coefficient at 300 K, on structures that the potentials relaxed and DFT didn't.", "At 300 K the mean linear coefficient is 35.9 × 10⁻⁶/K: 77.3 across c and −47.0 along c. The mean coefficient is 31.8 at 100 K and 34.8 at 200 K. By 400 K its length along an axis has changed by over 1.7%, beyond which this first-order theory isn't trusted. At face value, and if the crystal stays solid, it gives 36.4 at 400 K, 36.6 at 500 K, 36.9 at 700 K, 37.1 at 1000 K, 37.3 at 1300 K and an average of 36.7 from 300 to 1000 K, which isn't counted as a result. The modes and the stiffness are kept as at 0 K, so above 300 K a real crystal's coefficient usually rises further than these do.", "At 300 K the coefficient is the mean Grüneisen parameter, 4.62, times the heat capacity, 2.02 J/(K cm³), over three times the bulk modulus, 86.5 GPa by Reuss's bound, all at the volume that zero-point motion gives at 0 K. The first two multiply to the thermal pressure coefficient, by which the pressure rises at fixed volume: 9.31 MPa/K. The full quasi-harmonic approximation, which lets the crystal soften as it swells, runs away by 300 K. Here the full approximation takes each frequency as a straight line in the strain. In our test on seven cubic crystals, a fifth to a third of its rise over the first-order value came from that simplification.", "The lowest third of the modes, at 129 cm⁻¹ on average and with 49% of their kinetic energy on Mo, have a Grüneisen parameter of 11.16, and add 31.2 × 10⁻⁶/K to the mean coefficient. For the middle third (258 cm⁻¹, 61% on S) those are 0.88 and 2.2, and for the highest (341 cm⁻¹, 67% on S) 0.98 and 2.3. Each parameter may be off by 0.4 or more. The electrons add 0.1 × 10⁻⁶/K to the mean coefficient. No mode at these wavevectors has a negative Grüneisen parameter.", "If the cell were held, the thermal pressure would grow by 10.57 across c and −0.97 along c, in MPa/K. The compliances that turn that into strain, at the volume of 0 K, are S₁₁ + S₁₂ = 7.13, S₁₃ = −1.98 and S₃₃ = 5.22 per TPa.", "Zero-point motion changes the static crystal's volume by +0.58%, and warming to 300 K by a further +2.87%, which makes 18.83 Å³ per atom. That takes the bulk modulus from the static crystal's 88.9 GPa to 73.9. The heat capacity at 300 K is 22.3 J/(K·mol of atoms) at constant volume, and 25.6 at constant pressure. Of each, 0.2 is the electrons'.", "The calculated modes' frequencies follow, in cm⁻¹ at the volume of 0 K, with each one's Grüneisen parameter under an even pressure in brackets. At q = (0, 0, 3/2): 2 × 22 (73), 2 × 99 (1.19), 116 (2.01), 2 × 123 (1.76), 136 (1.95), 140 (1.05), 2 × 150 (1.52), 2 × 170 (0.44), 205 (0.72), 2 × 210 (0.40), 235 (0.52), 2 × 239 (0.64), 252 (0.51), 255 (0.88), 2 × 257 (0.95), 2 × 267 (1.26), 276 (1.02), 278 (0.86), 2 × 280 (1.25), 281 (0.81), 2 × 295 (1.22), 299 (0.67), 2 × 305 (0.84), 2 × 319 (0.78), 2 × 351 (1.15), 353 (1.15), 359 (1.07), 2 × 361 (0.93), 420 (1.07), 427 (0.92).", "In DFT the crystal has no imaginary mode at the wavevectors that were calculated for these numbers, near the volume that zero-point motion gives it. The electrons are smeared by 0.25 eV, which can hide an instability that comes from states near the Fermi level. The crystal is stable throughout the zone in the learned potentials PET-OMAD and PET-MAD, on structures that the potentials relaxed and DFT didn't. In a metal the axes are much less sure than their mean. Left out are defects, melting and other changes of phase, and any anharmonicity beyond the modes' shift with strain.", "A separate calculation of its harmonic spectrum, by frozen waves, found no imaginary mode at its own wavevectors.", "The remaining notes are on the crystal's structure and ground state.", "The ground state's Fermi level lies about 0.2 eV below a gap of about 1.1 eV, with 1 hole between them for every 15 atoms."]}, "run_times": {"this_property": ["The learned potential PET-OMAD, relaxation, and quasi-harmonic phonons in supercells (15-atom unit cell): 2.0 min on 4 vCPUs (AMD EPYC).", "The learned potential PET-MAD, relaxation, and quasi-harmonic phonons in supercells (15-atom unit cell): 3.2 min on 4 vCPUs (AMD EPYC).", "The learned potential PET-OMat, relaxation, and quasi-harmonic phonons in supercells (15-atom unit cell): 1.9 min on 4 vCPUs (AMD EPYC).", "r²SCAN single point, 24 runs (15 atoms, 128 k-points): 17 to 48 s each on 4 vCPUs (Intel Xeon), summing to 12 min.", "r²SCAN single point, 32 runs (30 atoms, 60 k-points): 20 s to 2.2 min each on 16 vCPUs, summing to 23 min.", "Together these used 7.5 vCPU-hours."]}}